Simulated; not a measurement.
{"formula": "NaSCN", "space_group": "Pnma", "property": "elastic stiffness", "method": {"name": "r²SCAN, from the stresses under strains of about 1% with the atoms relaxed, at 0 K", "program": "dft", "known_error": "In our tests of r²SCAN on semiconductors and insulators without moments, the bulk modulus was typically 6% from the measured one (167 crystals), and the shear modulus 4%, mostly too high (57)."}, "notes": ["The constants are the independent ones, in Voigt's notation, with x along a and y in the plane of a and b.", "The first three moduli are a polycrystal's, as Hill's means of Reuss's and Voigt's bounds, and they give the sound speeds and the Debye temperature. The hydrostatic bulk modulus is a single crystal's, in the limit of zero pressure. The minimum conductivity is Cahill's estimate of what vibrations alone would carry in the same solid fully disordered, at high temperature, and isn't the crystal's.", "An elastically stable crystal can still have unstable vibrations.", "The remaining notes are on the crystal's structure and ground state.", "The gap in r²SCAN is typically 20 to 30% too narrow, by our tests."], "caution": "The crystal's structure or ground state is in some doubt; see the notes after the results.", "structure": {"cell": {"a": 13.343, "b": 4.019, "c": 5.614}, "sites": [["Na", "4c", 0.1047, 0.25, 0.0597], ["C", "4c", 0.3844, 0.25, 0.1244], ["N", "4c", 0.4338, 0.25, 0.2985], ["S", "4c", 0.3145, 0.25, 0.8867]], "relaxed_in": "r²SCAN", "starting_structure": "a measured one from the Crystallography Open Database"}, "values": {"bulk_modulus_GPa": 17.2, "shear_modulus_GPa": 7.9, "young_modulus_GPa": 20.6, "poisson_ratio": 0.3, "elastically_stable": true, "elastic_constants_GPa": {"C11": 32.3, "C12": 10.9, "C13": 11.3, "C22": 27.3, "C23": 11.2, "C33": 29.3, "C44": 4.3, "C55": 11.6, "C66": 7.5}, "density_g_per_cm3": 1.79, "hydrostatic_bulk_modulus_GPa": 17.2, "bulk_modulus_bounds_GPa": [17.2, 17.3], "shear_modulus_bounds_GPa": [7.5, 8.4], "universal_anisotropy_index": 0.62, "bulk_over_shear_modulus": 2.18, "young_moduli_along_x_y_z_GPa": [26.1, 21.5, 23.0], "linear_compressibilities_along_x_y_z_per_TPa": [16.8, 22.0, 19.2], "longitudinal_sound_speed_km_per_s": 3.94, "transverse_sound_speed_km_per_s": 2.1, "mean_sound_speed_km_per_s": 2.35, "debye_temperature_K": 263, "minimum_lattice_thermal_conductivity_W_per_m_K": 0.64}, "measured": ["Measured: density 1.73 g/cm³ (rhombic, 293 K).", "Measured: density 1.73 g/cm³."], "ground_state": {"method": "r²SCAN", "program": "dft", "energy_above_hull_meV_per_atom": 60, "magnetic_order": "none"}, "notes_on_the_results": {"notes": ["The remaining notes are on the crystal's structure and ground state.", "Learned potentials relaxed some other structures of this formula and put them higher, and DFT didn't calculate them, so one may still be lower."]}, "run_times": {"this_property": ["r²SCAN relaxation in a fixed cell for the elastic constants, 7 runs (16 atoms, 72 k-points): from 20 s (4 steps) to 54 s (5 steps) on 4 vCPUs, summing to 4.3 min."]}}